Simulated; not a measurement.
{"reaction": "RuI4 → RuI3 + I", "what": "Loss of I from ruthenium tetraiodide as a radical, in the gas", "about": "Each species is calculated as one uncharged molecule in vacuum, in its lowest form found, whatever its form in a real solid, liquid or vapour. Molecules are chosen to fill series, and some have never been made.", "series": ["Loss of I from MI4 as a radical, in the gas", "Loss of X from RuX4 as a radical, in the gas", "Loss of I from RuIₙ as a radical, in the gas"], "method": {"program": "The DFT code, in Gaussian basis sets, with all electrons and scalar relativity (X2C).", "structures": "Shapes, conformers and spins were searched with the learned potential OrbMol-v2. The lowest few of each spin were then relaxed in PBE0-D3(BJ), which also gave the harmonic vibrations. That used x2c-TZVPPall on C and H, and the energies' basis on other atoms.", "energies": "Single points on those structures, each with a search for lower electronic states, in x2c-TZVPPall (quadruple zeta from K on) with added diffuse functions, and with no counterpoise correction. Open shells are unrestricted, and so is a singlet where that lowers it. Each species has the spin that is lowest in ωB97M-V, which is the main method. ωB97M(2) is a double hybrid. Its second-order term can fail badly for a partly filled d shell, above all in the first row.", "CCSD(T)": "On restricted Hartree–Fock orbitals, in x2c-TZVPPall, plus MP2's change on going to x2c-QZVPPall with added diffuse functions. Hf to Hg instead have cc-pwCVTZ-PP and cc-pwCVQZ-PP, with core potentials. The valence is correlated, with any shells just under it, and the rest is frozen. It isn't extrapolated to a complete basis. Where CCSD(T)'s reference wasn't Hartree–Fock's lowest determinant, both runs of MP2 kept that reference, by maximum overlap. ", "thermal_terms": "An ideal gas at 1 bar, of rigid rotors with PBE0-D3(BJ)'s unscaled harmonic vibrations. The entropy of modes under about 100 cm⁻¹ is damped by Grimme's formula. Only one conformer counts, so entropies and free energies of floppy molecules are rough. All the methods share these terms, and the spin–orbit shift.", "charges_and_bond_orders": "Intrinsic charges and spin populations come from the DFT code's own form of intrinsic atomic orbitals, and bond orders are Wiberg–Mayer indices in similar orbitals.", "spin_orbit_coupling": "Its shift is that of self-consistent two-component PBE0, in a triple-zeta basis with spin–orbit core potentials on heavy atoms. A light degenerate radical has its first-order lowering instead, and a free F, Cl or Br atom has its hydride's shift plus that lowering (an atom's from the DFT code's built-in PBE atom)."}, "check_against_measurements": "This reaction counts as unchecked, as the check had too few cases like it. On 30 measured transition metals' bond enthalpies (nearly all to F, Cl or methyl, and none of them to Zr or Hf), ωB97M-V is off by a mean of 18 kJ/mol (4.8%), and passes the marks that were set beforehand.", "check_of_the_search": "Of 139 random reactions that were searched again, with 2.5 times the effort and other random starts, 0 of 263 species and 2 of 32 saddles came out over 4 kJ/mol lower. The largest fall in a barrier was 41 kJ/mol (13%). The reaction enthalpies moved by a mean of 0.1 kJ/mol (0.04%). That leaves out 1 whose repeat hadn't ended.", "doubts": ["Some of these results are doubtful; see the notes after them."], "products_less_reactants": {"enthalpy_at_298_K_kJ_per_mol": {"ωB97M-V": 138.9, "PBE0-D3(BJ)": 163.9, "r²SCAN-D4": 175.5, "ωB97M(2)": 200.1, "CCSD(T)": 169.7}, "agreement": "The 5 values agree on its sign. They span 61 kJ/mol, or 44% of ωB97M-V's.", "its_parts_kJ_per_mol": {"ωB97M-V electronic energy": 175.3, "spin–orbit shift": -34.7, "PBE0-D3(BJ) zero-point energy": -2.4, "heating to 298 K": 0.7}, "PBE0-D3(BJ)_entropy_at_298_K_J_per_mol_K": 164, "ωB97M-V_Gibbs_energy_at_1_bar_kJ_per_mol": {"298 K": 90, "500 K": 55, "700 K": 20}, "D3(BJ)_dispersion's_part_of_PBE0's_value_kJ_per_mol": 16.5}, "the_broken_bond_in_PBE0-D3(BJ)": {"ligand": "I", "distances_Å": {"Ru–I": 2.485}, "bond_order": 0.97, "relaxed_force_constant_N_per_m": 207, "ligand's_intrinsic_charge_e": -0.1, "ligand's_Bader_charge_e": -0.12, "electronic_energy_to_part_the_unrelaxed_fragments_kJ_per_mol": 244, "their_relaxation_afterwards_kJ_per_mol": {"the rest": -45, "the ligand": 0}}, "ceilings_on_the_rate": {"method": "A rough ceiling, as no path was searched: the equilibrium constant, times the rate at which the two products would rejoin if every collision of hard spheres 5 Å across did so, and at most kT/h. A barrier to rejoining, a change of spin or the need to line up makes the real rate lower, perhaps by powers of ten. It's the forward rate alone, in the high-pressure limit, so a small molecule at a reactor's pressure can be far slower, and a surface far faster. The rates aren't checked against measurements, and an error of 10 kJ/mol changes one 8-fold at 300 °C. The methods share their entropies, whose error can be tenfold too, and isn't in the spread.", "200 °C": {"log10_of_the_rate_per_s": {"ωB97M-V": 3.0, "PBE0-D3(BJ)": 0.2, "r²SCAN-D4": -1.1, "ωB97M(2)": -3.8, "CCSD(T)": -0.4}, "spread_across_methods_in_powers_of_ten": 6.8, "in_ωB97M-V": {"set_by": "the products' parting", "ΔH_kJ_per_mol": 138, "log10_of_the_prefactor_of_exp(−ΔH/RT)_per_s": 18.3}}, "300 °C": {"log10_of_the_rate_per_s": {"ωB97M-V": 5.7, "PBE0-D3(BJ)": 3.4, "r²SCAN-D4": 2.3, "ωB97M(2)": 0.1, "CCSD(T)": 2.9}, "spread_across_methods_in_powers_of_ten": 5.6, "in_ωB97M-V": {"set_by": "the products' parting", "ΔH_kJ_per_mol": 138, "log10_of_the_prefactor_of_exp(−ΔH/RT)_per_s": 18.3}}, "400 °C": {"log10_of_the_rate_per_s": {"ωB97M-V": 7.6, "PBE0-D3(BJ)": 5.6, "r²SCAN-D4": 4.7, "ωB97M(2)": 2.8, "CCSD(T)": 5.2}, "spread_across_methods_in_powers_of_ten": 4.7, "in_ωB97M-V": {"set_by": "the products' parting", "ΔH_kJ_per_mol": 138, "log10_of_the_prefactor_of_exp(−ΔH/RT)_per_s": 18.2}}}, "species": [{"species": "RuI4", "name": "ruthenium tetraiodide", "formula": "I4Ru", "spin": "singlet", "spins_tried": ["singlet", "triplet", "quintet"], "electronic_energies_of_other_low_spins_over_this_one_kJ_per_mol": {"quintet": {"ωB97M-V": 41.6, "PBE0-D3(BJ)": 21.3, "r²SCAN-D4": 15.3, "ωB97M(2)": 59.0}, "triplet": {"ωB97M-V": 31.2, "PBE0-D3(BJ)": 23.7, "r²SCAN-D4": 24.9, "ωB97M(2)": 41.1}}, "starts_relaxed": {"by the learned potential": 54, "by DFT, until clearly higher": 16}, "in_PBE0-D3(BJ)": {"bonds_to_the_centre": [{"ligand": "I", "count": 4, "distances_Å": {"Ru–I": 2.485}, "bond_order": 0.97, "relaxed_force_constant_N_per_m": 207, "ligand's_intrinsic_charge_e": -0.1}], "angles_degrees": {"I–Ru–I": [109, 110]}, "centre's_charge_e": {"intrinsic": 0.4, "Bader": 0.5}, "dipole_moment_D": 0.0, "highest_filled_level_eV": -6.93, "orbital_gap_eV": 2.78, "zero_point_energy_kJ_per_mol": 7.3, "entropy_at_298_K_J_per_mol_K": 418, "strongest_harmonic_infrared_bands_[cm⁻¹,km/mol]": [[270, 64]], "atoms_Å": "Ru 0.000 0.000 0.000; I 0.593 -2.410 0.133; I 0.103 0.748 -2.368; I 1.605 1.325 1.358; I -2.300 0.338 0.876"}}, {"species": "RuI3", "name": "ruthenium triiodide", "formula": "I3Ru", "spin": "quartet", "⟨S²⟩_in_ωB97M-V": 3.79, "spins_tried": ["doublet", "quartet", "sextet"], "electronic_energies_of_other_low_spins_over_this_one_kJ_per_mol": {"sextet": {"ωB97M-V": 27.8, "PBE0-D3(BJ)": 16.5, "r²SCAN-D4": 16.8, "ωB97M(2)": 31.2}, "doublet": {"ωB97M-V": 33.6, "PBE0-D3(BJ)": 40.6, "r²SCAN-D4": 44.0, "ωB97M(2)": 28.8}}, "starts_relaxed": {"by the learned potential": 54, "by DFT, until clearly higher": 15}, "in_PBE0-D3(BJ)": {"bonds_to_the_centre": [{"ligand": "I", "count": 2, "distances_Å": {"Ru–I": 2.523}, "bond_order": 0.92, "relaxed_force_constant_N_per_m": 178, "ligand's_intrinsic_charge_e": -0.25}, {"ligand": "I", "count": 1, "distances_Å": {"Ru–I": 2.486}, "bond_order": 1.11, "relaxed_force_constant_N_per_m": 190, "ligand's_intrinsic_charge_e": -0.09}], "angles_degrees": {"I–Ru–I": [106, 148]}, "centre's_charge_e": {"intrinsic": 0.58, "Bader": 0.64}, "centre's_intrinsic_spin_population": 2.41, "dipole_moment_D": 0.17, "highest_filled_level_eV": -7.24, "orbital_gap_eV": 2.67, "zero_point_energy_kJ_per_mol": 5.0, "entropy_at_298_K_J_per_mol_K": 402, "strongest_harmonic_infrared_bands_[cm⁻¹,km/mol]": [[250, 17], [276, 58]], "atoms_Å": "Ru 0.000 0.000 0.000; I 1.325 -0.959 -1.921; I 0.081 2.470 -0.272; I -1.372 -0.426 2.074"}}, {"species": "I", "name": "iodine atom", "formula": "I", "smiles": "[I]", "spin": "doublet", "⟨S²⟩_in_ωB97M-V": 0.753}], "notes_on_the_results": {"doubts": ["ωB97M-V's reaction energy is 31 kJ/mol below CCSD(T)'s 206 (both electronic), so the main value is unsure.", "The DFT code warned of RuI3 in CCSD(T) (reference not lowest), so that method's value is less sure."]}, "run_times": ["search over shapes, conformers and spins, with the learned potential OrbMol-v2, 2 runs (4 to 5 atoms): 26 s each on 4 vCPUs (AMD EPYC).", "PBE0-D3(BJ) relaxations and vibrations, in the DFT code (5 atoms): 14,889 s on 8 vCPUs (AMD EPYC).", "single points in four functionals, with PBE0's charges and bond orders, in the DFT code, 3 runs (5 atoms): 407 to 1,359 s each on 8 vCPUs (AMD EPYC, Intel Xeon).", "PBE0-D3(BJ) relaxations and vibrations, in the DFT code, 2 runs (1 to 4 atoms): 6 to 12,191 s each on 4 vCPUs (AMD EPYC).", "single points in four functionals, with PBE0's charges and bond orders, in the DFT code, 4 runs (1 to 4 atoms): 7 to 741 s each on 4 vCPUs (AMD EPYC).", "PBE0 single points without and with spin–orbit coupling, in the DFT code, 3 runs (1 to 5 atoms): 4 to 141 s each on 4 vCPUs (AMD EPYC).", "CCSD(T) in a triple-zeta basis, and MP2 in a quadruple-zeta one, in the DFT code, 3 runs (4 to 5 atoms): 457 to 2,287 s each on 16 vCPUs (AMD EPYC, Intel Xeon).", "CCSD(T) in a triple-zeta basis, and MP2 in a quadruple-zeta one, in the DFT code (1 atoms): 5 s on 4 vCPUs (AMD EPYC).", "PBE0-D3(BJ) single points of the two unrelaxed fragments, in the DFT code (4 atoms): 115 s on 4 vCPUs (AMD EPYC)."]}